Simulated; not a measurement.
{"formula": "CuNiF4", "space_group": "Cmmm", "property": "electric field gradients and quadrupole couplings", "method": {"name": "r²SCAN+U (U = 3 eV on Cu and 2.4 eV on Ni)", "program": "our DFT code", "known_error": "In our tests on 74 crystals, none a known magnet or with a U, 83 quadrupole couplings lay typically 10% from the measured ones, but small ones can be far off, and in four salts with nearly degenerate d orbitals Fe's Mössbauer splittings were mostly 1.6 to 3 times too large."}, "notes": ["The gradients are for atoms at rest. Vzz is the tensor's principal value of largest size. A coupling is the size of eQVzz/h, for the isotope's tabulated quadrupole moment Q (Stone, IAEA, INDC(NDS)-0833, 2021). A site's number counts its element's sites in the structure's order.", "The gradient at Ni is less sure than the known error says. In our repeats of gradients over 0.3 × 10²¹ V/m² that passed our other checks, our DFT code's and VASP's sizes differed by over a quarter at 17 of 48 sites of Ni and 12 of 44 of Ir, against 4% of all others.", "The gradients are those of the magnetic state, whose order, uneven filling of the orbitals or slight distortion can give a site a gradient or an asymmetry that the structure's symmetry forbids. Where it makes a site's atoms differ, the largest is given. An NQR line leaves out the hyperfine field of that order, which would split it.", "The remaining notes are on the crystal's structure and ground state.", "In our tests on five chlorides and bromides, the gap in r²SCAN with a U was up to 1.5 eV too narrow. We have tested no fluoride, whose gap may be several eV too narrow.", "r²SCAN+U can choose the wrong magnetic order, or give one to a crystal that really has none.", "Where Cu is beyond divalent, the gap and the moments can be false: r²SCAN with a U gave both to LaCuO₃, whose films are paramagnetic metals (Wang et al., arXiv:2504.07369, 2025)."], "caution": "The crystal's structure or ground state is in some doubt; see the notes after the results.", "structure": {"cell": {"a": 6.387, "b": 6.599, "c": 3.166}, "sites": [["Cu", "2a", 0, 0, 0], ["Ni", "2c", 0.5, 0, 0.5], ["F", "4g", 0.2984, 0, 0], ["F", "4j", 0, 0.2027, 0.5]], "relaxed_in": "r²SCAN+U (U = 3 eV on Cu and 2.4 eV on Ni)", "starting_structure": "a calculated one from the Open Quantum Materials Database"}, "values": {"sites": {"Cu": {"Vzz_1e21_V_per_m2": 30.3, "asymmetry": 0.16, "Vzz_axis": "along a (towards a neighbouring F)", "isotope": "63Cu", "quadrupole_coupling_size_MHz": 161, "highest_NQR_line_MHz": 80.9}, "Ni": {"Vzz_1e21_V_per_m2": -4.82, "asymmetry": 0.02, "isotope": "61Ni", "quadrupole_coupling_size_MHz": 18.9, "highest_NQR_line_MHz": 9.45}, "F1": {"Vzz_1e21_V_per_m2": -10.4, "asymmetry": 0.65}, "F2": {"Vzz_1e21_V_per_m2": -8.64, "asymmetry": 0.73}}}, "ground_state": {"method": "r²SCAN+U", "program": "our DFT code", "energy_above_hull_meV_per_atom": 18, "magnetic_order": "ferrimagnetic"}, "notes_on_the_results": {"notes": ["By Löwdin's projections, Cu's d orbitals hold 9.14 electrons, and dxy + dx²−y² − (dxz + dyz)/2 − dz² is +0.81, with z along the axis of Vzz. These counts move charge from anions to cations, so they compare only between sites with like neighbours, and to about 0.03 electron. A positive imbalance makes Vzz more positive, but uneven p orbitals, which aren't counted, often outweigh it.", "The remaining notes are on the crystal's structure and ground state.", "The crystal's relaxation began in space group P2/m with 6 atoms in the primitive cell, and ended within 0.03 Å of the higher symmetry of space group Cmmm.", "Another structure of this formula, one built by analogy with a form of LiCoF₄, in space group P2_1/c, lies 17 meV per atom below the crystal.", "The electrons with a U may settle in several states, and this is the lowest that a search found in this cell."]}, "run_times": {"this_property": ["Our DFT code, r²SCAN+U single point with electric field gradients (6 atoms, 560 k-points, spin-polarised): 39 s on 4 vCPUs (AMD EPYC).", "Our DFT code, r²SCAN+U single point (6 atoms, 560 k-points, spin-polarised): 42 s on 4 vCPUs (AMD EPYC).", "Together these used 5.4 vCPU-minutes."]}}